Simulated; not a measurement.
{"material": "amorphous Nb₀.₇Al₀.₃O₂.₂ on monolayer WSe₂", "family": "amorphous insulators on monolayer channels", "design": {"channel": "WSe2", "host": "Nb", "guest": "Al", "share": 0.3, "nitrogen": 0}, "what": "one periodic stack of amorphous Nb₀.₇Al₀.₃O₂.₂ and monolayer WSe₂, with two interfaces", "formula": "Al12Nb28W12H8O92Se24", "method": "A stack is periodic, with one perfect trigonal prismatic sheet of 12 formula units between the two faces of a film of the insulator. The film was melted and quenched alone by the learned potential PET-MAD, with every mass set to 25 u, and four hydrogens on each face, which extra anions balance (two H₂O in an oxide). Restraints kept it within 21 Å, the anions apart, and each hydrogen on an anion near its face. That potential, with D3's dispersion, laid the sheet on the film and set the stack's height. Then r²SCAN+rVV10 relaxed its atoms for up to about eight steps at Γ, and r²SCAN at one other k-point lined up the sheet and the film's middle by the potentials at their atoms. The insulator's edges are medians over 6 cells of the glass alone, which PET-MAD quenched and r²SCAN relaxed. They are from PBE0 with 1/ε∞ of exact exchange, in one snapshot of PET-MAD's zero-point and 300 K vibrations. The sheet is cut from the 2H crystal, as r²SCAN+rVV10 relaxes that. Its edges are the free sheet's in HSE06, each moved as spin–orbit coupling moves r²SCAN's. The code is our DFT code, but for the crystal, the spin–orbit shifts and the glass's ε∞, which are VASP's.", "check_against_measurements": {"summary": "This method failed its check, against 20 barriers for holes by photoemission on MoS₂ and WS₂ of one or more layers. A change of insulator was 1.31 eV off (root mean square), where 0.5 was allowed and predicting no change gives 1.28. The values were 1.0 eV off, and the worst, one each of TiO₂ and ZnO, 2.5 eV. Three changes of channel on silica were 0.95 eV off, against 0.57. Six conduction edges by internal photoemission were from 0.4 eV too low to 1.4 eV too high. These figures are from before hydrogen was tethered to the anions in the melt. The channel's gap, which the barrier for electrons subtracts, is unchecked, as are the density, the permittivity and the bonds.", "properties": {}}, "caveats": ["The barriers rest on the dipoles of the film's faces, which the potential and the assumed amount of hydrogen set, and the standard errors leave that out. The potential feels no long-range field, and nothing keeps a film unpolarised. So a stack's barriers are for the film's middle, between faces whose own can differ by 2 eV. An insulator that is grown on a sheet may meet it quite differently, and its screening of the sheet's gap isn't included.", "A stack has a gap if r²SCAN gives it over 0.3 eV at its one k-point. The others are averaged in, and the mean is unsound if they are the majority.", "By our own rule, a cell is partly crystallised if its cations' strongest Bragg peak is over half a perfect crystal's. Glassy ones have 0.15 to 0.4 of it, and some lie between.", "The hybrid's gaps of these glasses can miss those of real films by about 2 eV either way. Silica's is 9.9 eV against a measured 8.9 (Afanas'ev and Stesmans, 2000).", "The quick quench leaves defects in some films, such as molecules of water, or silicon with under four anions."], "this_stack": {"electron_barrier_ev": -0.097, "hole_barrier_ev": 4.131, "r2scan_gap_at_one_k_point_ev": 1.056}, "mean_of_all_stacks": {"electron_barrier_ev": -0.098, "hole_barrier_ev": 4.133, "percent_with_a_gap": 100.0}, "partly_crystallised": false, "strongest_bragg_peak_of_the_cations": 0.247, "closest_pair_across_without_hydrogen": {"atoms": "Se–O", "angstrom": 3.0}, "hydrogens_on_no_anion": 0, "oxygens_with_two_or_more_hydrogens": 1, "quench_ps": 13.8, "structure_from_learned_potential": {"lattice_angstrom": [[11.424, 0.0, 0.0], [-5.712, 9.894, 0.0], [0.0, 0.0, 26.432]], "sites_fractional": [["W", 0.1539, 0.6706, 0.0607], ["Se", 0.8222, 0.3367, 0.9982], ["Se", 0.8199, 0.336, 0.1238], ["W", 0.3207, 0.0038, 0.0599], ["Se", 0.9875, 0.6702, 0.9982], ["Se", 0.9874, 0.6701, 0.1238], ["W", 0.1545, 0.1694, 0.0611], ["Se", 0.8209, 0.8364, 0.9976], ["Se", 0.8205, 0.8361, 0.1236], ["W", 0.3212, 0.5017, 0.0619], ["Se", 0.9883, 0.1701, 0.9984], ["Se", 0.9874, 0.1688, 0.1241], ["W", 0.4875, 0.8367, 0.0603], ["Se", 0.1543, 0.5018, 0.9994], ["Se", 0.1543, 0.504, 0.1241], ["W", 0.4875, 0.3358, 0.0606], ["Se", 0.1534, 0.0032, 0.9973], ["Se", 0.1548, 0.0029, 0.1237], ["W", 0.6549, 0.6692, 0.0604], ["Se", 0.3207, 0.3364, 0.9981], ["Se", 0.3215, 0.335, 0.1243], ["W", 0.8212, 0.0031, 0.0607], ["Se", 0.486, 0.6675, 0.9985], ["Se", 0.4897, 0.6705, 0.123], ["W", 0.6541, 0.1695, 0.0605], ["Se", 0.3205, 0.8356, 0.9971], ["Se", 0.3207, 0.8385, 0.1225], ["W", 0.8211, 0.5032, 0.0608], ["Se", 0.4885, 0.1701, 0.997], ["Se", 0.4873, 0.1693, 0.1231], ["W", 0.9876, 0.8368, 0.0608], ["Se", 0.6548, 0.5025, 0.9975], ["Se", 0.6542, 0.5029, 0.1235], ["W", 0.9871, 0.3354, 0.0615], ["Se", 0.6546, 0.0028, 0.9975], ["Se", 0.6538, 0.0028, 0.1234], ["Nb", 0.9976, 0.3516, 0.5803], ["O", 0.1167, 0.4821, 0.8082], ["O", 0.5198, 0.4631, 0.4514], ["Al", 0.069, 0.8949, 0.5112], ["O", 0.8709, 0.5087, 0.7948], ["Nb", 0.6387, 0.807, 0.3157], ["O", 0.7578, 0.9569, 0.3569], ["O", 0.4335, 0.0432, 0.263], ["O", 0.9132, 0.7802, 0.7822], ["O", 0.1319, 0.7202, 0.8155], ["Nb", 0.7037, 0.2805, 0.6705], ["O", 0.461, 0.3758, 0.5462], ["O", 0.3354, 0.2257, 0.7677], ["Nb", 0.5127, 0.7447, 0.5807], ["Nb", 0.9551, 0.0833, 0.8201], ["O", 0.4534, 0.5942, 0.8083], ["O", 0.384, 0.537, 0.5754], ["O", 0.442, 0.9512, 0.4671], ["O", 0.0279, 0.255, 0.5264], ["O", 0.186, 0.9056, 0.7497], ["O", 0.5431, 0.175, 0.5325], ["Nb", 0.5972, 0.0602, 0.5124], ["O", 0.1353, 0.7327, 0.6365], ["Nb", 0.7176, 0.5826, 0.6671], ["O", 0.7541, 0.7326, 0.4061], ["Nb", 0.0863, 0.2798, 0.4579], ["Nb", 0.2341, 0.6214, 0.6726], ["Al", 0.3919, 0.3985, 0.6039], ["Nb", 0.6771, 0.9996, 0.7439], ["O", 0.7825, 0.4696, 0.6875], ["Nb", 0.0311, 0.4024, 0.7489], ["Nb", 0.4451, 0.5163, 0.5013], ["O", 0.5911, 0.9028, 0.273], ["O", 0.1539, 0.4269, 0.7011], ["Nb", 0.9111, 0.8852, 0.7229], ["O", 0.5598, 0.014, 0.3774], ["Al", 0.5093, 0.317, 0.7579], ["Al", 0.18, 0.7433, 0.3466], ["O", 0.9541, 0.5754, 0.4512], ["O", 0.5866, 0.6886, 0.5248], ["O", 0.9771, 0.9296, 0.3902], ["O", 0.3753, 0.7291, 0.629], ["O", 0.3922, 0.5812, 0.6968], ["Nb", 0.9214, 0.4646, 0.3957], ["O", 0.5587, 0.2397, 0.7114], ["Nb", 0.5212, 0.6247, 0.7432], ["O", 0.8342, 0.3033, 0.7384], ["O", 0.9704, 0.1186, 0.6104], ["O", 0.2892, 0.612, 0.8884], ["Nb", 0.8827, 0.7423, 0.353], ["Nb", 0.7382, 0.1061, 0.3942], ["O", 0.0512, 0.0406, 0.7526], ["Al", 0.4297, 0.8881, 0.2682], ["Al", 0.9012, 0.5644, 0.515], ["Nb", 0.5478, 0.3426, 0.4061], ["Al", 0.3428, 0.9946, 0.4261], ["O", 0.5909, 0.3038, 0.8125], ["O", 0.2943, 0.7429, 0.7263], ["O", 0.7164, 0.3813, 0.418], ["O", 0.9398, 0.7315, 0.6957], ["O", 0.8894, 0.1181, 0.8804], ["O", 0.1143, 0.9695, 0.5732], ["O", 0.4439, 0.1782, 0.4362], ["O", 0.0712, 0.5695, 0.357], ["O", 0.8217, 0.9928, 0.6968], ["Al", 0.1459, 0.0403, 0.4054], ["O", 0.8129, 0.3104, 0.8713], ["Nb", 0.358, 0.1292, 0.2992], ["O", 0.3833, 0.7392, 0.2194], ["O", 0.4993, 0.7411, 0.3635], ["Nb", 0.79, 0.0529, 0.6268], ["O", 0.8399, 0.5642, 0.3524], ["Nb", 0.455, 0.8084, 0.4237], ["O", 0.1734, 0.0364, 0.2782], ["O", 0.0638, 0.801, 0.3352], ["Al", 0.1133, 0.0954, 0.6158], ["Nb", 0.0235, 0.792, 0.6184], ["Nb", 0.3392, 0.8793, 0.7795], ["O", 0.5502, 0.4908, 0.6375], ["O", 0.2931, 0.8207, 0.3993], ["O", 0.6491, 0.9018, 0.4491], ["O", 0.6763, 0.8587, 0.6154], ["O", 0.0026, 0.2306, 0.7814], ["O", 0.0281, 0.5448, 0.9051], ["O", 0.5717, 0.4851, 0.739], ["O", 0.2774, 0.0424, 0.3672], ["O", 0.9421, 0.4488, 0.5448], ["O", 0.3981, 0.8071, 0.8289], ["O", 0.0105, 0.7334, 0.5402], ["O", 0.0325, 0.951, 0.6591], ["Nb", 0.2155, 0.0577, 0.7923], ["Nb", 0.9914, 0.6713, 0.7659], ["O", 0.5118, 0.2589, 0.3382], ["O", 0.5252, 0.6226, 0.2715], ["O", 0.4992, 0.873, 0.5461], ["O", 0.7158, 0.1626, 0.4609], ["O", 0.2557, 0.249, 0.6223], ["O", 0.5336, 0.484, 0.3566], ["O", 0.1393, 0.4899, 0.6117], ["O", 0.7115, 0.7233, 0.7062], ["Al", 0.4499, 0.7012, 0.8554], ["O", 0.6426, 0.3087, 0.6113], ["O", 0.183, 0.9619, 0.4587], ["O", 0.5718, 0.8165, 0.7479], ["O", 0.7888, 0.7704, 0.3006], ["O", 0.9021, 0.1023, 0.4333], ["O", 0.8252, 0.2725, 0.3628], ["Nb", 0.824, 0.9051, 0.4379], ["O", 0.0257, 0.3836, 0.4284], ["O", 0.808, 0.941, 0.7867], ["O", 0.8293, 0.6724, 0.6109], ["O", 0.3779, 0.2931, 0.2665], ["O", 0.1655, 0.1964, 0.4197], ["Nb", 0.5255, 0.4633, 0.2894], ["O", 0.8672, 0.2707, 0.6343], ["O", 0.1044, 0.0683, 0.8459], ["O", 0.4982, 0.9951, 0.7486], ["O", 0.7314, 0.4842, 0.5234], ["Al", 0.1402, 0.5976, 0.8558], ["O", 0.0482, 0.5708, 0.718], ["O", 0.5897, 0.7767, 0.8936], ["O", 0.4022, 0.6614, 0.4615], ["O", 0.7126, 0.1103, 0.8017], ["O", 0.9226, 0.9018, 0.4923], ["O", 0.3302, 0.0139, 0.8267], ["O", 0.7334, 0.0871, 0.5634], ["O", 0.283, 0.7764, 0.296], ["O", 0.6691, 0.0811, 0.6764], ["O", 0.6847, 0.4774, 0.2626], ["Nb", 0.7489, 0.2995, 0.81], ["Al", 0.6005, 0.3467, 0.55], ["O", 0.26, 0.4107, 0.4822], ["H", 0.4377, 0.6978, 0.229], ["H", 0.2966, 0.6843, 0.2368], ["H", 0.757, 0.4893, 0.2851], ["H", 0.1175, 0.9467, 0.2933], ["H", 0.857, 0.1833, 0.8831], ["H", 0.94, 0.4668, 0.8984], ["H", 0.2635, 0.5486, 0.916], ["H", 0.6559, 0.8698, 0.8881]]}, "structure_after_r2scan": {"lattice_angstrom": [[11.424, 0.0, 0.0], [-5.712, 9.894, 0.0], [0.0, 0.0, 26.432]], "sites_fractional": [["W", 0.1695, 0.7066, 0.0607], ["Se", 0.8368, 0.3725, 0.9978], ["Se", 0.8352, 0.3719, 0.1242], ["W", 0.3363, 0.04, 0.0595], ["Se", 0.0031, 0.7058, 0.9972], ["Se", 0.003, 0.7064, 0.124], ["W", 0.1693, 0.2055, 0.0607], ["Se", 0.8368, 0.8726, 0.9969], ["Se", 0.8368, 0.8726, 0.1237], ["W", 0.3359, 0.5376, 0.0618], ["Se", 0.003, 0.2064, 0.9976], ["Se", 0.0022, 0.2044, 0.1241], ["W", 0.503, 0.8727, 0.0602], ["Se", 0.1693, 0.538, 0.999], ["Se", 0.1688, 0.5393, 0.1243], ["W", 0.5031, 0.3724, 0.0605], ["Se", 0.1688, 0.0395, 0.9968], ["Se", 0.1702, 0.039, 0.1235], ["W", 0.6712, 0.7056, 0.0603], ["Se", 0.3358, 0.3724, 0.9977], ["Se", 0.3364, 0.3708, 0.1244], ["W", 0.836, 0.0388, 0.0604], ["Se", 0.5015, 0.7031, 0.9985], ["Se", 0.5059, 0.7064, 0.123], ["W", 0.6694, 0.2057, 0.0605], ["Se", 0.3361, 0.8717, 0.9965], ["Se", 0.3367, 0.8755, 0.1226], ["W", 0.8369, 0.5393, 0.0608], ["Se", 0.5039, 0.2068, 0.9968], ["Se", 0.5023, 0.2054, 0.1235], ["W", 0.0031, 0.8725, 0.0604], ["Se", 0.6704, 0.5387, 0.9972], ["Se", 0.6698, 0.539, 0.1237], ["W", 0.0021, 0.3714, 0.0613], ["Se", 0.6697, 0.0396, 0.997], ["Se", 0.6692, 0.0387, 0.1237], ["Nb", 0.0026, 0.3482, 0.5807], ["O", 0.1438, 0.4854, 0.801], ["O", 0.5285, 0.4549, 0.4558], ["Al", 0.0602, 0.8917, 0.5086], ["O", 0.8786, 0.469, 0.7955], ["Nb", 0.6253, 0.793, 0.3163], ["O", 0.7433, 0.9465, 0.3612], ["O", 0.4337, 0.0422, 0.2624], ["O", 0.9054, 0.7508, 0.7752], ["O", 0.1182, 0.7053, 0.7952], ["Nb", 0.7104, 0.2805, 0.6763], ["O", 0.4675, 0.3715, 0.5491], ["O", 0.3384, 0.2238, 0.7766], ["Nb", 0.5154, 0.7336, 0.5812], ["Nb", 0.9342, 0.0493, 0.8225], ["O", 0.5178, 0.6384, 0.8162], ["O", 0.3744, 0.5208, 0.5708], ["O", 0.4293, 0.9394, 0.4714], ["O", 0.0303, 0.2544, 0.5255], ["O", 0.2134, 0.9381, 0.7383], ["O", 0.5477, 0.1678, 0.5458], ["Nb", 0.586, 0.0492, 0.5158], ["O", 0.1347, 0.7456, 0.6255], ["Nb", 0.7101, 0.5593, 0.6628], ["O", 0.7432, 0.7239, 0.4059], ["Nb", 0.0795, 0.2697, 0.4553], ["Nb", 0.2426, 0.5834, 0.6797], ["Al", 0.3877, 0.3898, 0.6038], ["Nb", 0.6729, 0.9846, 0.7405], ["O", 0.7897, 0.47, 0.7008], ["Nb", 0.0289, 0.3757, 0.7523], ["Nb", 0.4397, 0.5056, 0.5008], ["O", 0.5821, 0.8921, 0.2742], ["O", 0.1356, 0.3735, 0.7034], ["Nb", 0.9065, 0.8693, 0.7206], ["O", 0.5429, 0.0066, 0.382], ["Al", 0.5119, 0.3045, 0.7648], ["Al", 0.1729, 0.7361, 0.3477], ["O", 0.9526, 0.5661, 0.4482], ["O", 0.5861, 0.6808, 0.5256], ["O", 0.9652, 0.9223, 0.3898], ["O", 0.389, 0.6882, 0.6367], ["O", 0.3677, 0.5487, 0.7197], ["Nb", 0.9153, 0.4552, 0.3927], ["O", 0.5611, 0.2323, 0.7149], ["Nb", 0.5349, 0.6188, 0.7489], ["O", 0.8256, 0.2715, 0.7371], ["O", 0.9711, 0.1282, 0.6111], ["O", 0.3053, 0.5975, 0.886], ["Nb", 0.8737, 0.7354, 0.3538], ["Nb", 0.7241, 0.0951, 0.3962], ["O", 0.0403, 0.0224, 0.7536], ["Al", 0.4234, 0.8839, 0.2669], ["Al", 0.9053, 0.5569, 0.5126], ["Nb", 0.5416, 0.3315, 0.408], ["Al", 0.3379, 0.9866, 0.4264], ["O", 0.5947, 0.2844, 0.8171], ["O", 0.2839, 0.7395, 0.7156], ["O", 0.7117, 0.3699, 0.4154], ["O", 0.9388, 0.7214, 0.6881], ["O", 0.8601, 0.0665, 0.8835], ["O", 0.1023, 0.9676, 0.5699], ["O", 0.4399, 0.168, 0.4392], ["O", 0.0639, 0.5602, 0.3534], ["O", 0.8198, 0.9856, 0.6946], ["Al", 0.1371, 0.0285, 0.4027], ["O", 0.8145, 0.2788, 0.8731], ["Nb", 0.3501, 0.1196, 0.2982], ["O", 0.372, 0.7445, 0.2175], ["O", 0.4887, 0.7358, 0.3661], ["Nb", 0.7861, 0.0473, 0.6256], ["O", 0.8327, 0.557, 0.3517], ["Nb", 0.4434, 0.7974, 0.4264], ["O", 0.1663, 0.0185, 0.2782], ["O", 0.057, 0.7948, 0.3394], ["Al", 0.1054, 0.0901, 0.6145], ["Nb", 0.0128, 0.7868, 0.6134], ["Nb", 0.3223, 0.8681, 0.7696], ["O", 0.5308, 0.4926, 0.6435], ["O", 0.2817, 0.8083, 0.4022], ["O", 0.6371, 0.8943, 0.4517], ["O", 0.6835, 0.854, 0.6132], ["O", 0.9885, 0.2133, 0.7937], ["O", 0.0647, 0.585, 0.8922], ["O", 0.571, 0.4723, 0.7469], ["O", 0.275, 0.0357, 0.3671], ["O", 0.9666, 0.46, 0.5448], ["O", 0.3502, 0.7596, 0.8218], ["O", 0.9976, 0.7287, 0.5354], ["O", 0.021, 0.9449, 0.6565], ["Nb", 0.2119, 0.0498, 0.7926], ["Nb", 0.9628, 0.6243, 0.7555], ["O", 0.5031, 0.2539, 0.3381], ["O", 0.5208, 0.612, 0.2799], ["O", 0.4892, 0.8606, 0.5519], ["O", 0.6997, 0.1519, 0.4636], ["O", 0.2516, 0.24, 0.6213], ["O", 0.5132, 0.4677, 0.3622], ["O", 0.1431, 0.4765, 0.6178], ["O", 0.7089, 0.7036, 0.7034], ["Al", 0.4593, 0.7203, 0.8582], ["O", 0.6577, 0.3497, 0.6208], ["O", 0.1751, 0.9547, 0.457], ["O", 0.5632, 0.8032, 0.7346], ["O", 0.7852, 0.7719, 0.3022], ["O", 0.8908, 0.0972, 0.4349], ["O", 0.8185, 0.2596, 0.3639], ["Nb", 0.812, 0.8984, 0.4372], ["O", 0.0264, 0.3783, 0.4261], ["O", 0.7947, 0.9102, 0.7822], ["O", 0.8119, 0.6451, 0.6073], ["O", 0.3651, 0.282, 0.2677], ["O", 0.1527, 0.1839, 0.4157], ["Nb", 0.5129, 0.4445, 0.2948], ["O", 0.855, 0.2687, 0.6286], ["O", 0.0849, 0.0382, 0.8457], ["O", 0.4957, 0.9835, 0.7499], ["O", 0.7369, 0.4609, 0.5209], ["Al", 0.1804, 0.6182, 0.8445], ["O", 0.0476, 0.5376, 0.7116], ["O", 0.5773, 0.837, 0.8967], ["O", 0.3951, 0.6497, 0.464], ["O", 0.7091, 0.0801, 0.8024], ["O", 0.9148, 0.9007, 0.4908], ["O", 0.3082, 0.9827, 0.8257], ["O", 0.7308, 0.0702, 0.5606], ["O", 0.281, 0.7804, 0.2985], ["O", 0.6645, 0.0749, 0.6736], ["O", 0.6741, 0.4681, 0.2672], ["Nb", 0.7478, 0.2691, 0.8133], ["Al", 0.6065, 0.3442, 0.5545], ["O", 0.2611, 0.3936, 0.4778], ["H", 0.432, 0.7073, 0.2152], ["H", 0.2874, 0.676, 0.2326], ["H", 0.7493, 0.4855, 0.2895], ["H", 0.1093, 0.9288, 0.293], ["H", 0.839, 0.1401, 0.8883], ["H", 0.9739, 0.5103, 0.8913], ["H", 0.2776, 0.5585, 0.9191], ["H", 0.6674, 0.9096, 0.8903]]}, "definitions": "The barrier for holes is the channel's valence edge less the insulator's, and that for electrons is the insulator's conduction edge less the channel's. By our own rule, the glass's valence edge passes over one filled level for every 20 anions, which in oxides usually puts it 0.2 to 0.7 eV under the highest, and with nitrogen can put it further. Its conduction edge passes over up to as many empty levels that are spread over fewer than ten atoms.", "run_times": ["r²SCAN and HSE06 on the channel in our DFT code, 2 runs (3 to 12 atoms): 24 to 45 s each on 16 vCPUs (AMD EPYC, Intel Xeon).", "melt, quench and vibrations of the glass with PET-MAD, 6 runs (96 atoms): 1,932 to 2,363 s each on 4 vCPUs (AMD EPYC).", "r²SCAN relaxation of the glass in our DFT code, 6 runs (96 atoms): 235 to 810 s each on 16 vCPUs (AMD EPYC, Intel Xeon).", "levels of the glass in our DFT code, once with HSE06 and twice with dielectric-dependent PBE0, 6 runs (96 atoms): 204 to 432 s each on 16 vCPUs (AMD EPYC, Intel Xeon).", "melt and quench of the film with PET-MAD, 16 runs (140 atoms): 1,590 to 2,674 s each on 4 vCPUs (AMD EPYC).", "relaxation of the sheet on the film with PET-MAD and D3, 16 runs (176 atoms): 447 to 1,049 s each on 4 vCPUs (AMD EPYC).", "r²SCAN+rVV10 relaxation of the stack in our DFT code, 16 runs (176 atoms): 77 to 198 s each on 16 vCPUs (AMD EPYC, Intel Xeon)."]}